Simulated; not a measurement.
{"formula": "Sc3GaC", "space_group": "Pm-3m", "property": "orbital make-up of the electronic states", "method": {"name": "r²SCAN, with Löwdin's projections of the states", "program": "our DFT code", "known_error": "In our tests on 61 crystals, our DFT code and VASP agreed within 0.05 eV on a centre and 1 point on a share nine times in ten, but another choice of orbitals often changes a share by 10 to 60% of itself, and typically moves a centre by 0.1 eV, or by 0.3 for an early metal's d and 0.7 for a metal's p."}, "notes": ["Our DFT code projects the states on free atoms' orbitals, made orthogonal by Löwdin's method, and our own script averages over energy, so counts and shares are approximate.", "A shell's centre is the mean energy of the middle 80% of its filled states, over all its element's atoms, and its marks are the means around their 10% and 90% points. Its count includes its share of the bonds, so a formally empty shell has one too.", "Energies are from the Fermi level, and states are counted down to −17 eV. A shell may have gaps between its marks, so its centre is a mean and needn't be a level. Weight in a distant band can pull a mark far out, and the centre too.", "Densities of states are of both spins, and are converged to about 5%, except beside narrow peaks and in dips. Those at the Fermi level are averaged over about 0.1 eV, so beside a steep edge they take in its tail.", "The rest of the states lies in shells that aren't named, such as most elements' outer s, or in no orbital, as between the atoms. Most metals' empty p shells aren't projected on, so their neighbours' counts and shares take in part of that weight.", "The d shell of Sc is wide enough to take in part of the neighbours' states, so its weight in the filled states and at the Fermi level can be too high."], "caution": "The crystal's structure or ground state is in some doubt; see the notes after the results.", "structure": {"cell": {"a": 4.467}, "sites": [["Sc", "3c", 0, 0.5, 0.5], ["Ga", "1a", 0, 0, 0], ["C", "1b", 0.5, 0.5, 0.5]], "relaxed_in": "r²SCAN", "starting_structure": "a calculated one from the Materials Project"}, "values": {"filled_shells": {"Sc 3d": {"electrons_per_atom": 1.7, "centre_eV": -1.89, "lower_mark_eV": null, "upper_mark_eV": -0.5}, "Ga 4s": {"electrons_per_atom": 1.3, "centre_eV": -6.01, "lower_mark_eV": -6.5, "upper_mark_eV": -4.3}, "Ga 4p": {"electrons_per_atom": 2.9, "centre_eV": -1.35, "lower_mark_eV": -3.3, "upper_mark_eV": -0.6}, "C 2p": {"electrons_per_atom": 3.5, "centre_eV": -2.45, "lower_mark_eV": -3.7, "upper_mark_eV": -1.4}}, "states_at_the_fermi_level_per_eV_per_atom": 0.065, "mean_states_per_eV_per_atom_in_ranges_from_the_fermi_level": {"−1.5 to 0 eV": 0.69, "−0.3 to 0 eV": 0.099, "0 to 0.3 eV": 0.14, "0 to 1.5 eV": 0.41}, "shares_at_the_fermi_level_percent": {"Sc 3d": 90, "Ga 4p": 6, "C 2p": 1, "the rest": 3}, "states_at_the_fermi_level_per_eV_per_atom_of_its_element": {"Sc 3d": 0.098, "Ga 4s": 0.0, "Ga 4p": 0.019, "C 2p": 0.002}}, "ground_state": {"method": "r²SCAN", "program": "our DFT code", "energy_above_hull_meV_per_atom": 0, "magnetic_order": "none"}, "notes_on_the_results": {"notes": ["Part of Sc 3d lies far down, among the s bands, which pull its lower mark down to −6.2 eV, so that isn't given as a value.", "Within 1.5 eV of the Fermi level the density of states, per eV and atom and averaged over about 0.1 eV, is highest (1.24) at −0.65 eV. It stays above half of that from −1.78 to −0.48 eV. Within 1.5 eV of the Fermi level it is lowest (0.052) at −0.05 eV.", "The remaining notes are on the crystal's structure and ground state.", "The ground state's bands, in r²SCAN, touch or overlap only slightly, and that functional can close a real gap."]}, "run_times": {"this_property": ["Our DFT code, r²SCAN single point with density of states (5 atoms, 8×8×8 k-mesh, 15×15×15 k-mesh for the density of states): 7 s on 4 vCPUs (AMD EPYC)."]}}